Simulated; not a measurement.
{"formula": "Fr2LiAcCl6", "space_group": "Fm-3m", "property": "refractive index and optical absorption", "method": {"name": "r²SCAN+rVV10 by independent particles, moved to HSE06's gap, without excitons, local fields, phonons or spin–orbit coupling", "program": "dft", "known_error": "In our tests on 54 crystals with direct gaps over 1.2 eV, it missed the refractive index measured below the gap by 3% on average, while Abbe numbers were about a quarter too high, and absorption near the edge was often only half the measured."}, "notes": ["The onsets rest on HSE06's gap, which is too narrow in such halides, and leave out excitons, which lower a real edge and so take back part of that error. In our tests on five, that gap lay from 1.5 eV under the measured edge of absorption to 0.3 above it.", "The remaining notes are on the crystal's structure and ground state.", "Nearly all the compounds of Fr from which the hull is built are copies of like elements' compounds, so a missing competing phase is likelier than usual.", "The gap of a halide in r²SCAN+rVV10 is typically 25 to 35% too narrow, by our tests."], "structure": {"cell": {"a": 10.822}, "sites": [["Fr", "8c", 0.25, 0.25, 0.25], ["Li", "4a", 0, 0, 0], ["Ac", "4b", 0.5, 0.5, 0.5], ["Cl", "24e", 0.2369, 0, 0]], "relaxed_in": "r²SCAN+rVV10", "starting_structure": "a guess, made by putting other elements into another crystal's structure, with its cell estimated from like compounds, by learned potentials and a fit to DFT's volumes"}, "values": {"refractive_index_at_long_wavelengths": 1.72, "electronic_permittivity": 2.96, "refractive_index_at_589_nm": 1.75, "abbe_number": 45, "onset_of_direct_absorption_at_1_per_μm_eV": 6.62, "onset_above_band_gap_eV": 0.23, "onset_of_direct_absorption_at_10_per_μm_eV": 6.98, "direct_absorption_at_589_nm_per_μm": 0, "efficiency_of_an_ideal_solar_cell_0.5_μm_thick_by_direct_absorption_percent": 0.0}, "ground_state": {"method": "r²SCAN+rVV10", "program": "dft", "energy_above_hull_meV_per_atom": 27, "magnetic_order": "none"}, "notes_on_the_results": {"notes": ["Every transition is moved up by 0.68 eV, which makes the least direct gap 6.39 eV, as in HSE06. That is also its band gap.", "The transition across r²SCAN+rVV10's least direct gap, at Γ, is forbidden or nearly so: its Kane energy 2|p|²/m is under 0.01 eV. The first transition at that point whose mean Kane energy is 1 eV or more lies 0.22 eV higher.", "Up to 13 eV, the mean ε₂, smoothed by 0.1 eV, has peaks of 4.0 at 7.4 eV, 4.9 at 9.3 eV and 4.0 at 10.8 eV."]}, "run_times": {"this_property": ["HSE06 single point with band energies (10 atoms, 16 k-points, bands at 2 k-points): 19 s on 16 vCPUs (Intel Xeon).", "r²SCAN+rVV10 single point with independent-particle optics, 2 runs (10 atoms, 4×4×4 k-mesh): 26 s (1 k-point for the optics, 47 empty bands) and 2.2 min (72 empty bands, k·p interpolation between the k-points) on 4 vCPUs (Intel Xeon).", "Together these used 16 vCPU-minutes."]}}